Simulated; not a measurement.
{"formula": "Sr6P3O", "space_group": "Cmc2_1", "property": "magnetic ground state among collinear orders", "method": {"name": "r²SCAN+rVV10", "program": "dft", "known_error": "On metals with no moment on V to Ni or in an f shell in our tests, it told rightly whether a magnet has a net moment or is an antiferromagnet in 4 of 7, gave moments to 7 of 18 that have no magnetic order, and made weak magnets' moments several times too large. Its competing phases and elements may have used any of our builds. Put on one zero, their energies agreed within 0.13 meV per atom in nine of ten, but about one magnetic run in fifty ended in another state."}, "notes": ["The moments are spins alone, and a site's is that within a sphere whose radius is about 0.4 of its atom's shortest bond.", "A label such as Sr4 counts that element's sites, in the structure's order.", "The polarisation is averaged over about 0.1 eV.", "r²SCAN+rVV10 can give a metal moments that are too large, or that the real one lacks, and can choose the wrong order."], "caution": "Some of these results are doubtful; see the notes after them.", "structure": {"cell": {"a": 11.821, "b": 14.635, "c": 7.122}, "sites": [["Sr", "4a", 0, 0.0394, 0], ["Sr", "4a", 0, 0.2161, 0.4868], ["Sr", "8b", 0.1497, 0.2617, 1.0008], ["Sr", "8b", 0.1563, 0.4812, 0.4711], ["P", "4a", 0, 0.3839, 0.7532], ["P", "8b", 0.1821, 0.1061, 0.6987], ["O", "4a", 0, 0.1809, 0.1563]], "relaxed_in": "r²SCAN+rVV10", "starting_structure": "a calculated one from the Alexandria database"}, "values": {"magnetic_order": "ferromagnetic", "kind_of_order_is_decided_in_this_method": false, "net_moment_μB_per_formula_unit": 0.79, "magnetisation_T": 0.03, "site_moments_μB": {"Sr4": 0.03}, "spin_polarisation_at_fermi_level_percent": 60, "list_of_orders": [{"order": "parallel spins", "energy_meV_per_magnetic_atom": 0}, {"order": "no moments", "energy_meV_per_magnetic_atom": 36}]}, "ground_state": {"method": "r²SCAN+rVV10", "program": "dft", "energy_above_hull_meV_per_atom": 93}, "notes_on_the_results": {"notes": ["By their coarse meshes of k-points, the list's energies can be several meV off.", "The magnetic order is undecided, since a rougher run with opposed spins, which are slight within the atomic spheres, ended near or below parallel spins and wasn't followed up. The values are for the lowest of the other states.", "No state is clearly lower than this one, of those found from seven collinear starts. The list's distances and energies, per magnetic atom, are from rougher runs with fewer k-points, on the structure relaxed from parallel spins. With the two compared states relaxed and with the full k-points, the best other state lies 31 meV per magnetic atom higher. Most of the moment lies outside the spheres of the atoms that count as magnetic, so these energies aren't couplings between those atoms' spins. One rougher run, whose opposed spins are slight within the atomic spheres, ended 1.2 meV per magnetic atom below parallel spins, and isn't counted among the other states. So parallel spins may lead by less or not at all. The atoms that count as magnetic here are 1/3 of the Sr."]}}